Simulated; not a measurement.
{"what": "Decomposition of CHCCCH in the gas", "formula": "C4H2", "about": "The first step by which one uncharged molecule falls into two, in the gas, which competes with atomic layer deposition. Routes of several steps, chains of radicals, reactions between molecules and those on surfaces weren't searched, and any of them can be far faster. The molecule is a precursor, a co-reactant or a possible by-product of a cycle that deposits a conductor, and may never have been made. Formulas show which atoms are joined, and no multiple bonds.", "method": {"program": "Our DFT code, in Gaussian basis sets, with all electrons and scalar relativity (X2C), but for the values that are marked as in plane waves.", "search": "The learned potential OrbMol-v2 searched each species' shapes, conformers and spins. It also ranked the breaking of every bond outside a ring, and the usual eliminations, in which an atom or group moves through a ring of up to six to another that then leaves. It sought the saddles of up to six with low products. DFT followed the loss of each ligand from a metal, and what the potential found likeliest of the rest. Retro-ene steps, those that break two bonds of a ring, and most within one alkyl group weren't searched.", "structures": "The lowest few forms of each low spin, and the saddles, were relaxed in PBE0-D3(BJ), which also gave the harmonic vibrations. That used x2c-TZVPPall on C and H, and the energies' basis on other atoms.", "energies": "Single points on those structures, each with a search for lower electronic states, in x2c-TZVPPall (quadruple zeta from K on) with added diffuse functions, and with no counterpoise correction. Open shells are unrestricted, and so is a singlet where that lowers it. Each species has the spin that is lowest in ωB97M-V, which is the main method, and a saddle has the molecule's. ωB97M(2) is a double hybrid, which can fail badly for a partly filled d shell.", "CCSD(T)": "On restricted Hartree–Fock orbitals, in x2c-TZVPPall, plus MP2's change on going to x2c-QZVPPall with added diffuse functions. Hf to Hg instead have cc-pwCVTZ-PP and cc-pwCVQZ-PP, with core potentials. The valence is correlated, with any shells just under it. It isn't extrapolated to a complete basis.", "ωB97M-V in PySCF": "A repeat in a second code, PySCF, on the same structures, in def2-TZVPPD, which has core potentials beyond Kr and otherwise no relativity.", "plane_waves": "Four functionals that are used on metals' surfaces are shown for comparison, and enter no rate. They are PAW single points on the same structures and spins, with 10 Å or more between periodic images, and cutoffs centred on 510 or 570 eV. RPBE has no dispersion, and optB88-vdW is close kin to rev-vdW-DF2, so their agreement shows little.", "thermal_terms": "An ideal gas of rigid rotors with unscaled harmonic vibrations, in one conformer. The entropy of modes under about 100 cm⁻¹ is damped by Grimme's formula. All the methods share these terms, and the spin–orbit shift.", "charges_and_bond_orders": "Intrinsic charges come from our DFT code's own form of intrinsic atomic orbitals, and bond orders are Wiberg–Mayer indices in similar orbitals.", "rates": "A channel with a saddle has transition-state theory's rate, with no tunnelling. One without is a rough ceiling, as no path was calculated: the equilibrium constant, times the rate at which its products would rejoin at every collision of hard spheres 5 Å across. That ceiling and kT/h cap every channel. A barrier to rejoining, a change of spin or the need to line up can make the real rate lower by powers of ten. Each is then slowed to 100 Pa of N2 by Lindemann and Hinshelwood's formula, with strong collisions and harmonic states. They're forward rates alone, and an error of 10 kJ/mol changes one 8-fold at 300 °C. The shared entropies' error can be tenfold too, and isn't in the spread."}, "check_against_measurements": "On 36 measured main-group bond enthalpies (nearly all to H, halogens or alkyls, and none of them to Ga or In), ωB97M-V is off by a mean of 10 kJ/mol (3.1%), and passes the marks that were set beforehand. Against 5 measured rates of silanes' and aluminium alkyls' eliminations at high pressure, the rates were off by a mean factor of 18.1 in ωB97M-V, 19.8 in PBE0-D3(BJ) and 86.0 in r²SCAN-D4. As free-energy barriers, in ωB97M-V, 8 differences between them of over 0.2 eV (0.68 on average) were 29% off, and 100% had the right sign. So ωB97M-V missed our pass mark (tenfold, with differences under 50% off and 85% right in sign). No transition metal's rate was checked, nor the slowing at low pressure.", "searched": {"starts_of_the_molecule": 32, "channels_ranked_by_the_learned_potential": 3, "saddles_sought": 0, "saddles_that_it_found": 0}, "doubts": ["A molecule with a ring or a multiple bond often falls apart fastest by a shift of hydrogen, a retro-ene step or its ring's opening, which the total lacks.", "Some of these results are doubtful; see the notes after them."], "channels": [{"reaction": "CHCCCH → CHCCC + H", "how": "a covalent bond breaks", "products_less_the_molecule": {"enthalpy_at_298_K_kJ_per_mol": {"ωB97M-V": 540.9, "PBE0-D3(BJ)": 533.8, "r²SCAN-D4": 523.0, "ωB97M(2)": 559.4, "CCSD(T)": 553.7, "ωB97M-V in PySCF": 540.6}, "agreement": "They agree on its sign, and span 36 kJ/mol, or 7% of ωB97M-V's.", "the_same_in_plane_waves": {"rev-vdW-DF2": 531.0, "r²SCAN+rVV10": 522.5, "optB88-vdW": 525.1, "RPBE": 506.1}, "PBE0-D3(BJ)_entropy_at_298_K_and_1_bar_J_per_mol_K": 133}, "ceiling_on_the_forward_rate_at_300_°C": {"log10_per_s_in_100_Pa_of_N2": {"ωB97M-V": -31.8, "PBE0-D3(BJ)": -31.1, "r²SCAN-D4": -30.2, "ωB97M(2)": -33.4, "CCSD(T)": -32.9}, "in_ωB97M-V": {"at_high_pressure": {"log10_per_s": -31.7, "Arrhenius_energy_kJ_per_mol": 541, "log10_of_the_prefactor_per_s": 17.6}, "log10_of_the_share_of_10_Pa_of_this_reactant_that_this_step_alone_would_split_at_equilibrium": -19.1}}}], "these_channels_together": {"conditions": "10 Pa of the vapour in 100 Pa of N2. In ωB97M-V at 300 °C the fastest is CHCCCH → CHCCC + H, which has only a ceiling. It's for single molecules, with no oligomer counted.", "fastest_of_them_at_300_°C": "the same in every method", "log10_of_the_ceiling_on_the_forward_rate_per_s": {"100 °C": {"ωB97M-V": -58.1, "PBE0-D3(BJ)": -57.1, "r²SCAN-D4": -55.6, "ωB97M(2)": -60.7, "CCSD(T)": -59.9}, "200 °C": {"ωB97M-V": -42.1, "PBE0-D3(BJ)": -41.4, "r²SCAN-D4": -40.2, "ωB97M(2)": -44.2, "CCSD(T)": -43.6}, "300 °C": {"ωB97M-V": -31.8, "PBE0-D3(BJ)": -31.1, "r²SCAN-D4": -30.2, "ωB97M(2)": -33.4, "CCSD(T)": -32.9}, "400 °C": {"ωB97M-V": -24.5, "PBE0-D3(BJ)": -24.0, "r²SCAN-D4": -23.2, "ωB97M(2)": -25.9, "CCSD(T)": -25.5}}, "spread_across_methods_in_powers_of_ten": {"100 °C": 5.1, "200 °C": 4.0, "300 °C": 3.3, "400 °C": 2.8}, "°C_at_which_the_ceiling_on_the_forward_rate_reaches_0.01_per_s": {"ωB97M-V": "over 800", "PBE0-D3(BJ)": "over 800", "r²SCAN-D4": "over 800", "ωB97M(2)": "over 800", "CCSD(T)": "over 800"}, "°C_at_which_CHCCCH → CHCCC + H_alone_would_split_1%_of_10_Pa_of_its_reactant_at_equilibrium": {"ωB97M-V": "over 800", "PBE0-D3(BJ)": "over 800", "r²SCAN-D4": "over 800", "ωB97M(2)": "over 800", "CCSD(T)": "over 800"}}, "species": [{"species": "CHCCCH", "spin_in_ωB97M-V": "singlet", "in_PBE0-D3(BJ)": {"bond_lengths_Å": {"C–H": [1.06], "C–C": [1.2, 1.36]}, "dipole_moment_D": 0.0, "highest_filled_level_eV": -7.7, "orbital_gap_eV": 6.77, "zero_point_energy_kJ_per_mol": 99.1, "entropy_at_298_K_J_per_mol_K": 247, "atoms_Å": "C 0.000 0.000 0.000; H -0.518 0.660 0.654; C 0.586 -0.747 -0.740; C 1.250 -1.593 -1.579; C 1.837 -2.340 -2.319; H 2.355 -3.000 -2.973"}}, {"species": "CHCCC", "spin_in_ωB97M-V": "doublet", "in_PBE0-D3(BJ)": {"bond_lengths_Å": {"C–C": [1.22, 1.28, 1.33], "C–H": [1.06]}, "atoms_Å": "C 0.000 0.000 0.000; C 0.736 -1.042 0.052; C 1.701 -1.961 0.044; C 2.572 -2.816 0.040; H 3.332 -3.562 0.038"}}, {"species": "H", "spin_in_ωB97M-V": "doublet"}], "relaxed_again_in_plane_waves": {"method": "From the same search, relaxed in rev-vdW-DF2 with the spin held, and with vibrations by finite differences. Its entropy is harmonic, at 1 bar, with softer modes raised to 50 cm⁻¹.", "species": [{"species": "CHCCCH", "in_rev-vdW-DF2": {"spin": "singlet", "entropy_at_298_K_J_per_mol_K": 250, "wavenumbers_cm⁻¹_(imaginary_as_negative)": "225 227 497 498 599 600 601 602 907 2038 2203 3384 3387"}}]}, "notes_on_the_results": {"doubts": ["CCSD(T) is unsure for CHCCC, whose T1 diagnostic is 0.055.", "Our DFT code warned of CHCCC in CCSD(T) (reference not lowest), so that method's value is less sure."]}, "run_times": ["search over shapes, conformers and spins, with the learned potential OrbMol-v2, 2 runs (5 to 6 atoms): 18 to 21 s each on 4 vCPUs (AMD EPYC).", "rev-vdW-DF2 relaxations and vibrations in plane waves, in our DFT code (6 atoms): 361 s on 8 vCPUs (AMD EPYC).", "single points in four functionals in plane waves, in our DFT code, 4 runs (1 to 6 atoms): 71 to 175 s each on 8 vCPUs (AMD EPYC).", "PBE0-D3(BJ) relaxations and vibrations, in our DFT code, 3 runs (1 to 6 atoms): 3 to 153 s each on 4 vCPUs (AMD EPYC).", "single points in four functionals, with PBE0's charges and bond orders, in our DFT code, 3 runs (1 to 6 atoms): 4 to 67 s each on 4 vCPUs (AMD EPYC).", "survey of the ways to fall apart, with the learned potential OrbMol-v2 (6 atoms): 25 s on 4 vCPUs (AMD EPYC).", "CCSD(T) in a triple-zeta basis, and MP2 in a quadruple-zeta one, in our DFT code (6 atoms): 9 s on 8 vCPUs (AMD EPYC).", "CCSD(T) in a triple-zeta basis, and MP2 in a quadruple-zeta one, in our DFT code, 3 runs (1 to 5 atoms): 2 to 132 s each on 4 vCPUs (AMD EPYC, Intel Xeon)."]}